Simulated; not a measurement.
{"formula": "Hf4MnRh3", "space_group": "P4/mmm", "property": "relaxed structure and formation energy", "method": {"name": "r²SCAN", "program": "dft", "known_error": "On alloys and other crystals with few anions or none in our tests, it missed measured formation enthalpies by 0.05 eV per atom and volumes by 1.5% on average. Its competing phases and elements may have used any of our builds. Put on one zero, their energies agreed within 0.13 meV per atom in nine of ten, but about one magnetic run in fifty ended in another state."}, "notes": ["A learned potential took the relaxation's first steps, and DFT finished it. No distortion of lower symmetry was looked for, except any that an order of spins or orbitals brings, so the crystal may be unstable against one.", "The values with spin–orbit coupling rest on a further run, with no atom moved. All the others leave it out.", "The hull is built from a list of measured and predicted phases of these elements, in the same method. Most of those were relaxed by a learned potential and then loosely by DFT, which in a few left the potential's cell as it was.", "In our tests the cohesive energies of 22 transition metals missed by 0.4 eV per atom on average, and a compound carries its elements' errors in proportion.", "The states at the Fermi level are averaged over about 0.1 eV.", "A label such as Hf1 counts that element's sites, in the structure's order.", "The formation energy is relative to hcp Hf, antiferromagnetic δ-Mn (lower in r²SCAN than its usual form) and fcc Rh.", "Our list of phases has no other structure of this formula, so none was compared."], "structure": {"cell": {"a": 3.256, "c": 12.66}, "sites": [["Hf", "2g", 0, 0, 0.1187], ["Hf", "2g", 0, 0, 0.3734], ["Mn", "1c", 0.5, 0.5, 0], ["Rh", "1d", 0.5, 0.5, 0.5], ["Rh", "2h", 0.5, 0.5, 0.2514]], "relaxed_in": "r²SCAN", "before_relaxation": {"source": "a calculated one from the Alexandria database", "space_group": "P4/mmm", "cell": {"a": 3.263, "c": 12.782}, "sites": [["Hf", "2g", 0, 0, 0.1183], ["Hf", "2g", 0, 0, 0.3729], ["Mn", "1c", 0.5, 0.5, 0], ["Rh", "1d", 0.5, 0.5, 0.5], ["Rh", "2h", 0.5, 0.5, 0.2506]]}}, "values": {"formation_energy_eV_per_atom": -0.704, "energy_above_hull_meV_per_atom": 44, "cohesive_energy_eV_per_atom": 6.33, "band_gap_eV": 0.0, "states_at_fermi_level_per_eV_per_atom": 0.55, "unenhanced_sommerfeld_coefficient_mJ_per_K2_per_mol_of_atoms": 1.3, "density_g_per_cm3": 13.33, "volume_Å3_per_atom": 16.78, "magnetic_order": "none", "formation_energy_with_spin_orbit_eV_per_atom": -0.712, "band_gap_with_spin_orbit_eV": 0.0, "states_at_fermi_level_with_spin_orbit_per_eV_per_atom": 0.56, "dimensions_of_bonding": 3, "is_polar": false, "nearest_neighbours_Å": {"Hf–Mn": 2.75, "Hf–Rh": 2.77}, "neighbours": {"Hf1": "4 Mn at 2.75 Å, 4 Rh at 2.85 Å and 6 Hf (1 at 3.01, 1 at 3.22 and 4 at 3.26 Å)", "Hf2": "8 Rh (4 at 2.77 and 4 at 2.81 Å) and 6 Hf (1 at 3.21, 1 at 3.22 and 4 at 3.26 Å)", "Mn": "8 Hf at 2.75 Å and 2 Rh at 3.18 Å", "Rh1": "8 Hf at 2.81 Å and 6 Rh (2 at 3.15 and 4 at 3.26 Å)", "Rh2": "8 Hf (4 at 2.77 and 4 at 2.85 Å), 5 Rh (1 at 3.15 and 4 at 3.26 Å) and 1 Mn at 3.18 Å"}, "shortest_distances_of_other_pairs_Å": {"Mn–Mn": 3.26}, "lowest_mixture_of_other_formulas": [{"formula": "HfRh", "space_group": "Cmcm", "share_of_atoms": 0.625, "formation_energy_eV_per_atom": -0.946, "structure_is_by_analogy": true}, {"formula": "HfMn2", "space_group": "P6_3/mmc", "share_of_atoms": 0.188, "formation_energy_eV_per_atom": -0.192, "structure_is_from": "the Materials Project"}, {"formula": "Hf2Rh", "space_group": "I4/mmm", "share_of_atoms": 0.188, "formation_energy_eV_per_atom": -0.641, "structure_is_by_analogy": true}], "energy_above_that_mixture_meV_per_atom": 44}, "notes_on_the_results": {"notes": ["This is the lowest state found from 11 collinear starts. With the two compared states relaxed and with the full k-points, this state lies 116 meV per Mn below parallel spins."]}, "run_times": {"relaxation_and_ground_state": ["The learned potential PET-OMat, first guess at the structure, which DFT may not use (8 atoms): 10 s on 4 vCPUs (AMD EPYC).", "r²SCAN single point, 21 runs: from 14 s (8 atoms, 64 k-points, spin-polarised) to 80 s (16 atoms, 128 k-points, spin-polarised, light settings) on 4 vCPUs (Intel Xeon), summing to 14 min.", "r²SCAN single point, 5 runs (spin-polarised): from 12 s (16 atoms, 128 k-points, light settings) to 74 s (32 atoms, 64 k-points, light settings) on 16 vCPUs (AMD EPYC), summing to 2.8 min.", "r²SCAN relaxation (8 atoms, 256 k-points, 5 steps): 22 s on 4 vCPUs (Intel Xeon).", "r²SCAN relaxation, 3 runs: from 9 s (8 atoms, 676 k-points, 4 steps) to 25 s (16 atoms, 128 k-points, spin-polarised, 5 steps) on 16 vCPUs, summing to 52 s.", "r²SCAN single point, 2 runs (8 atoms, spin-polarised, light settings): 64 s (256 k-points) and 66 s (200 k-points) on 4 vCPUs (Intel Xeon).", "r²SCAN single point with band energies (8 atoms, 324 k-points, bands at 175 k-points): 31 s on 4 vCPUs (Intel Xeon).", "r²SCAN single point with density of states (8 atoms, 243 k-points, 1,944-point k-mesh for the density of states): 22 s on 4 vCPUs (Intel Xeon).", "r²SCAN+SOC single point with density of states (8 atoms, 243 k-points, 1,944-point k-mesh for the density of states): 35 s on 16 vCPUs (AMD EPYC).", "Together these used 2.3 vCPU-hours."]}}